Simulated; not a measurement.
{"material": "amorphous Ge₂₉Ga₁₈Te₅₃", "family": "selector and phase-change alloys", "design": {"base": "Te", "second": "Ga", "second_percent": 18, "third": "Ge", "third_percent": 29, "fourth": null, "fourth_percent": 0}, "nominal_atomic_percent": {"Ga": 18.0, "Ge": 29.0, "Te": 53.0}, "method": "A learned potential (a NEP) cooled 6 melts of about 100 atoms (starting temperature 1200 K) at 0.7 K/ps, under 0.3 GPa, and another, PET-MAD, annealed them. r²SCAN+rVV10 then relaxed each glass's atoms and volume at 0 K. The melts were cooled under a load, which was chosen to bring six trial glasses near their measured densities. So fast a quench leaves more disorder than a real glass has, and the composition may really crystallise or unmix. VASP then calculated the cells in r²SCAN+rVV10 at one k-point, without spin. A cell counts as relaxed if no force is over 0.15 eV/Å. A learned potential proposes how the ions follow a strain or a field, and directions in which it slides are pinned. That can leave one cell's modulus a fifth too high. The moduli are Voigt's averages, an upper bound. Neighbours are counted within 0.4 Å of the sum of their covalent radii but not across four-membered rings, and their means are over the atoms. The mean bond length averages each kind of bond's median. The formation energy is from the elements' crystals and molecules, whose runs had their own cutoff and k-meshes, with no correction. The electrons' responses are plain r²SCAN's. The spectrum is of independent electrons on a finer mesh, with the empty bands raised by HSE06's shift. Tauc's line is fitted where α is 100,000 to 400,000 per cm. The index is at 1550 nm, from that spectrum alone. The index leaves out the defects' absorption, below the Tauc gap or under 0.25 eV in r²SCAN. A nearly gapless cell's index can be a fifth from the others'.", "check_against_measurements": {"summary": "Against measurements on chalcogenide films and glasses, this method's mean error, and its root-mean-square error in a change, were: density 3% low and 4% (32 cases, and 1 with no value); Young's modulus 14% low and 20% (32 cases); index 7% high and 11% (18 cases); dielectric constant κ 4% high and 24% (8 cases, and 2 with no value); Tauc gap 22% low and 29% (27 cases). Over amorphous materials of all sorts, they were 1% high and 2% for 50 bond lengths, and 1% high and 13% for 53 coordination numbers. Between like materials the Tauc gap did no better than predicting no change. There were too few cases to judge dielectric constant κ. No formation energy or thermal conductivity was compared.", "properties": {"density": {"bar": "met", "least_change_taken_as_resolved": "10%"}, "Young's modulus": {"bar": "missed, with an error in a change of 20%, against a bar of 13% and 44% for predicting no change", "least_change_taken_as_resolved": "22%"}, "refractive index": {"bar": "missed, with an error in a change of 11%, against a bar of 3.5% and 22% for predicting no change", "least_change_taken_as_resolved": "13%"}, "mean bond length": {"bar": "missed, with an error in a change of 2.7% among films, against a bar of 2% and 22% for predicting no change", "least_change_taken_as_resolved": "4%"}, "mean coordination number": {"bar": "missed, with an error in a change of 13% (15% among films), against a bar of 10% and 69% for predicting no change", "least_change_taken_as_resolved": "17%"}}, "failed": {"Tauc gap, between like materials": "an error in a change of 29%, against a bar of 9% and 24% for predicting no change"}}, "remarks": ["Tauc's line is fitted to the cells' mean r²SCAN spectrum of independent electrons, raised by that much, where α is 100,000 to 400,000 cm⁻¹."], "density_g_per_cm3": {"mean": 5.406, "standard_error": 0.017, "cells": 6}, "youngs_modulus_gpa": {"mean": 30.352, "standard_error": 0.813, "cells": 6}, "refractive_index": {"mean": 4.061, "standard_error": 0.069, "cells": 4}, "static_dielectric_constant": {"mean": 21.621, "standard_error": 0.366, "cells": 4}, "tauc_gap_ev": {"mean": 0.75, "standard_error": 0.086, "cells": 4}, "mean_coordination": {"mean": 3.123, "standard_error": 0.015, "cells": 6}, "mean_bond_length_angstrom": {"mean": 2.672, "standard_error": 0.003, "cells": 6}, "formation_energy_ev_per_atom": {"mean": -0.092, "standard_error": 0.003, "cells": 6}, "reuss_lower_bound_on_youngs_modulus_gpa": 29.209, "neighbours": {"Ga": {"Ge": {"number": 0.296, "median_distance_angstrom": 2.491}, "Te": {"number": 3.713, "median_distance_angstrom": 2.654}}, "Ge": {"Ga": {"number": 0.184, "median_distance_angstrom": 2.491}, "Ge": {"number": 0.966, "median_distance_angstrom": 2.55}, "Te": {"number": 2.402, "median_distance_angstrom": 2.726}}, "Te": {"Ga": {"number": 1.261, "median_distance_angstrom": 2.654}, "Ge": {"number": 1.314, "median_distance_angstrom": 2.726}}}, "spectrum": {"note": "Near and below the gap it includes the defect states that so fast a quench leaves.", "photon_energy_ev": [0.2, 0.7, 1.2, 1.7, 2.2, 2.7, 3.2, 3.7], "epsilon_2": [0.0, 0.681, 5.297, 7.712, 10.629, 12.751, 14.494, 14.956]}, "notes_on_the_results": {"remarks": ["HSE06's highest filled and lowest empty levels at Γ, which may be a defect's, lie 0.75, 0.94, 0.90, 0.67 eV apart in the cells. It puts the six levels on each side of the gap 0.32 eV further apart, on average, than r²SCAN does.", "The cells' own indices are 3.958, 4.061, 3.965, 4.255, and those cells' mean density is 5.409 g/cm³.", "These cells' mean spectrum absorbs at the index's wavelength (α is about 10,000 cm⁻¹), so that figure is the real part."]}, "run_times": ["melt and quench on a learned NEP in LAMMPS, and an anneal on PET-MAD-S 1.6, 6 runs (100 atoms): 785 to 1,007 s each on 4 vCPUs (AMD EPYC, Intel Xeon).", "r²SCAN+rVV10 relaxation in VASP, 6 runs (100 atoms): 436 to 1,224 s each on 16 vCPUs (AMD EPYC, Intel Xeon).", "r²SCAN response to a field in VASP, 4 runs (100 atoms): 2,347 to 3,104 s each on 16 vCPUs (AMD EPYC, Intel Xeon).", "r²SCAN+rVV10 force constants in VASP, 4 runs (100 atoms): 535 to 717 s each on 16 vCPUs (Intel Xeon).", "r²SCAN+rVV10 elastic constants in VASP, 6 runs (100 atoms): 504 to 1,364 s each on 16 vCPUs (AMD EPYC, Intel Xeon).", "HSE06 levels in VASP, 4 runs (100 atoms): 211 to 276 s each on 16 vCPUs (AMD EPYC, Intel Xeon).", "r²SCAN optical spectrum in VASP, 4 runs (100 atoms): 398 to 516 s each on 16 vCPUs (AMD EPYC, Intel Xeon)."]}